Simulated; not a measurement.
{"formula": "MgIrB", "space_group": "P-6m2", "property": "Bader charges", "method": {"name": "r²SCAN, with Bader's analysis of the density", "program": "our DFT code", "known_error": "In our tests on over 100 crystals, our DFT code's and VASP's mean charges of an element differed by 0.01 e in the median, and by about 0.3 e at most, in perchlorates, where our DFT code's match a calculation with all the electrons."}, "notes": ["A Bader charge is not an oxidation state: in a salt it's usually smaller, and in an alloy it also counts how the atoms share the space.", "Our own script averages the atoms' charges, and gives any maximum of the density on a bond between two like atoms of a non-metal or metalloid to those atoms.", "Electrons between the atoms, as in an electride, count as an atom's unless the density has a maximum there.", "The values leave out spin–orbit coupling."], "caution": "The crystal's structure or ground state is in some doubt; see the notes after the results.", "structure": {"cell": {"a": 3.499, "c": 4.019}, "sites": [["Mg", "1a", 0, 0, 0], ["Ir", "1d", "1/3", "2/3", 0.5], ["B", "1f", "2/3", "1/3", 0.5]], "relaxed_in": "r²SCAN", "starting_structure": "a calculated one from the Alexandria database"}, "values": {"mean_charges_e": {"Mg": 1.64, "Ir": -1.87, "B": 0.23}, "mean_basin_volumes_Å3": {"Mg": 5.9, "Ir": 27.6, "B": 9.1}}, "ground_state": {"method": "r²SCAN", "program": "our DFT code", "energy_above_hull_meV_per_atom": 58, "magnetic_order": "none"}, "notes_on_the_results": {"notes": ["The remaining notes are on the crystal's structure and ground state.", "Another structure of this formula, one from the Materials Project in space group P6_222, lies 58 meV per atom below the crystal."]}, "run_times": {"this_property": ["Our DFT code, r²SCAN single point with Bader charges (3 atoms, 6,137 k-points): 16 s on 4 vCPUs (Intel Xeon)."]}}